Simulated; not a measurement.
{"formula": "RbNaNpBr6", "space_group": "P-31c", "property": "relaxed structure and formation energy", "method": {"name": "r²SCAN+U (U = 1 eV on Np)", "program": "dft", "known_error": "On 18 oxides and halides of Np and Pu in our tests, each left out of the fit of its elements' energies, it missed measured formation enthalpies by 0.04 eV per atom on average, but, partly against estimated enthalpies, it put some halides 0.05 to 0.27 too low."}, "notes": ["A learned potential took the relaxation's first steps, and DFT finished it. No distortion of lower symmetry was looked for, except any that an order of spins or orbitals brings, so the crystal may be unstable against one.", "The values with spin–orbit coupling rest on a further run, with no atom moved and the spins started along c. All the others leave it out.", "The hull is built from a list of measured and predicted phases of these elements, in the same method. Most of those were relaxed by a learned potential and then loosely by DFT, which in a few left the potential's cell as it was.", "The energies of the metals with a U, and of O₂, F₂ and Cl₂, each have a shift that is fitted to measured formation enthalpies.", "In our tests on halides, partly against estimated enthalpies, the method favoured trivalent Np too much, by up to 0.25 eV per atom, which bears on the energy above the hull.", "The formation energy is relative to bcc Rb, bcc Na, Np's fitted energy and solid Br₂.", "Our list of phases has no other structure of this formula, so none was compared.", "The moments on neptunium are the spins alone, without the orbital moment, which opposes the spin and is usually as large or larger. The real moments on neptunium, and their order, may be quite different, or they may vanish.", "Neptunium has no stable isotope, so this crystal is radioactive.", "The formation energy isn't corrected for spin–orbit coupling.", "In our tests on NpO₂ and PuO₂, the gap in r²SCAN+U was 0.9 to 1.4 eV too narrow (against the measured gaps in McCleskey et al., J. Appl. Phys. 113, 013515, 2013).", "With spin–orbit coupling a gap in r²SCAN+U is usually too narrow, so it needn't be nearer the real one than the gap without.", "r²SCAN+U can choose the wrong magnetic order, or give one to a crystal that really has none."], "caution": "Some of these results are doubtful; see the notes after them.", "values": {"formation_energy_eV_per_atom": -1.782, "energy_above_hull_meV_per_atom": 6, "band_gap_eV": 2.13, "gap_is_direct": true, "least_direct_gap_eV": 2.13, "density_g_per_cm3": 3.83, "volume_Å3_per_atom": 39.75, "magnetic_order": "ferromagnetic", "kind_of_order_is_decided_in_this_method": false, "net_moment_μB_per_formula_unit": 3.0, "band_gap_with_spin_orbit_eV": 1.99, "dimensions_of_bonding": 3, "is_polar": false, "nearest_neighbours_Å": {"Np–Br": 2.78, "Na–Br": 2.96, "Rb–Br": 3.44}, "neighbours": {"Rb": "6 Br at 3.44 Å [RbBr₆ octahedron, angles 87 to 93°]", "Na": "6 Br at 2.96 Å [NaBr₆ octahedron, angles 79 to 95°]", "Np": "6 Br at 2.78 Å [NpBr₆ octahedron, angles 86 to 95°]", "Br": "1 Np at 2.78 Å, 1 Na at 2.96 Å and 1 Rb at 3.44 Å"}, "lowest_mixture_of_other_formulas": [{"formula": "Na2NpBr6", "space_group": "P-3m1", "share_of_atoms": 0.5, "formation_energy_eV_per_atom": -1.71, "structure_is_by_analogy": true}, {"formula": "Rb2NpBr6", "space_group": "P4/mnc", "share_of_atoms": 0.5, "formation_energy_eV_per_atom": -1.866, "structure_is_by_analogy": true}], "energy_above_that_mixture_meV_per_atom": 6}, "structure": {"cell": {"a": 7.468, "c": 14.816}, "sites": [["Rb", "2b", 0, 0, 0], ["Na", "2c", "1/3", "2/3", 0.25], ["Np", "2d", "2/3", "1/3", 0.25], ["Br", "12i", 0.0192, 0.3753, 0.6414]], "relaxed_in": "r²SCAN+U (U = 1 eV on Np)", "before_relaxation": {"source": "a calculated one from the Alexandria database", "space_group": "P-31c", "cell": {"a": 7.591, "c": 14.893}, "sites": [["Rb", "2b", 0, 0, 0], ["Na", "2c", "1/3", "2/3", 0.25], ["Np", "2d", "2/3", "1/3", 0.25], ["Br", "12i", 0.0235, 0.3802, 0.6416]]}}, "notes_on_the_results": {"notes": ["Through its 6 Br, Na shares edges with 3 Np. Through its 6 Br, Np shares edges with 3 Na. That count leaves out Rb.", "The magnetic order is undecided, since the lowest states are too close to rank with confidence. The spins lie 7.5 Å or more apart and hardly couple, so they would be paramagnetic at all but the lowest temperatures.", "The gap depends on the order: in r²SCAN+U and on the same k-points, another state, with opposed spins and no net moment, has a gap that is 0.08 eV wider.", "Occupations of the f shells' natural orbitals, out of 1 for each spin, with U = 1 eV on Np: Np, majority 1.00 × 3, 0.16 × 3, 0.00 and minority 0.09 × 3, 0.03 × 2, 0.02, 0.00. These 5f orbitals are found without spin–orbit coupling, which would mix them, so the real states are combinations of them.", "The electrons with a U may settle in several states, and this is the lowest that a search found in this cell.", "The band gap is direct, at Γ. Both edges of the gap belong to the majority spin."]}, "run_times": {"relaxation_and_ground_state": ["The learned potential PET-OMat, first guess at the structure, which DFT may not use (18 atoms): 17 s on 4 vCPUs (AMD EPYC).", "r²SCAN+U single point, 9 runs (18 atoms): from 36 s (12 k-points, light settings) to 1.8 min (18 k-points, spin-polarised) on 4 vCPUs (Intel Xeon), summing to 9.5 min.", "r²SCAN+U single point, 4 runs (36 atoms, spin-polarised, light settings): from 33 s (6 k-points) to 69 s (16 k-points) on 16 vCPUs (Intel Xeon), summing to 3.1 min.", "r²SCAN+U search for the lowest filling of the orbitals, 2 runs (18 atoms, 4 k-points, spin-polarised, light settings): 29 to 33 s each on 4 vCPUs (Intel Xeon).", "r²SCAN+U relaxation, 3 runs (18 atoms, spin-polarised): from 84 s (75 k-points, 2 steps) to 4.1 min (18 k-points, 9 steps) on 16 vCPUs (Intel Xeon), summing to 7.0 min.", "r²SCAN+U single point with band energies, 3 runs (18 atoms, spin-polarised): from 21 s (12 k-points, bands at 12 k-points) to 63 s (75 k-points, bands at 32 k-points) on 16 vCPUs, summing to 2.0 min.", "r²SCAN+U+SOC single point with band energies, 2 runs (18 atoms, 12 k-points): 2.9 min (bands at 12 k-points) and 7.5 min (with a search for the band edges over many further k-points) on 16 vCPUs.", "Together these used 6.7 vCPU-hours."]}}